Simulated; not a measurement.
{"formula": "Na3Cd2AsO6", "space_group": "C2/m", "property": "point defect", "of": {"defect": "In on Cd's site"}, "method": {"name": "HSE06 supercell at one k-point, with the atoms held where r²SCAN left them after a search in PBEsol, and corrected for its size", "program": "VASP 6.6.1, with our DFT code for the band gap and the permittivities, and pydefect 0.10.1 for the correction"}, "notes": ["Charges from +1 to −1 were calculated, in a supercell of 72 atoms whose images lie 9.6 Å apart. There, at one mean-value k-point, away from Γ, VASP relaxed eleven defect structures with PBEsol, and then, with r²SCAN, the best at each charge that the defect held. A relaxation stops, often at its first step in the second functional, once it is predicted to gain under 4 meV more in the first or 8 meV in the second, and that gain is counted. One that runs out of steps may have up to 50 meV left. The size correction (after Kumagai and Oba) uses a static permittivity of 8.1 to 16.6 by axis.", "Only the nearest neighbours are listed, so longer bonds may be left out.", "The remaining notes are on the crystal's structure and ground state.", "The gap of an oxide of Zn, Cd, In or tetravalent Sn in r²SCAN is often half the real one."], "caution": "Some of these results are doubtful; see the notes after them.", "values": {"host_band_gap_eV": 2.97, "stable_charges": [1, 0], "further_charges_may_be_stable": true, "transition_levels": [{"charges": "+1/0", "above_valence_band_eV": null, "below_conduction_band_eV": null}]}, "structure": {"cell": {"a": 5.585, "b": 9.633, "c": 5.664, "beta": 110.02}, "sites": [["Na", "2a", 0, 0, 0], ["Na", "4g", 0, 0.3356, 0], ["Cd", "4h", 0, 0.1672, 0.5], ["As", "2d", 0, 0.5, 0.5], ["O", "4i", 0.2926, 0, 0.6979], ["O", "8j", 0.2076, 0.3612, 0.7089]], "relaxed_in": "r²SCAN", "starting_structure": "a calculated one from the Open Quantum Materials Database"}, "ground_state": {"method": "r²SCAN", "program": "our DFT code", "energy_above_hull_meV_per_atom": 96, "magnetic_order": "none"}, "notes_on_the_results": {"notes": ["VASP then ran HSE06 on three of the defect's structures and on the perfect cell, with the atoms held. Those are the states that were stable in r²SCAN or might become so, and the hybrid hasn't tested any other charge. The valence-band top is the perfect cell's highest level, moved by r²SCAN's step from its k-point to the true top, and the gap of 3.0 eV is HSE06's by our DFT code.", "As the Fermi level rises through the gap, the defect's charge goes from +1 to 0. (+1/0) isn't settled: at a charge of 0, the study in r²SCAN, with self-interaction taken out, traps its electron, and the hybrid binds it less than that study does, and by under 0.6 eV if at all, on a structure from that study. It isn't known whether the defect can turn negative.", "Counting from the valence-band top, the study from r²SCAN's energies, in the same gap, has (+1/0) at 2.63 eV. That study's energy at a charge of 0 isn't plain r²SCAN's, whose self-interaction tends to spread a carrier. The trapped electron's energy is taken from its orbital, as calculated in the same structure without that carrier. Not all of that study's levels are settled.", "At a charge of +1, it has 6 O at 2.19 to 2.22 Å, where Cd had 6 O at 2.29 to 2.34 Å.", "With self-interaction taken out, the study in r²SCAN traps an electron 0.34 eV from the conduction-band bottom, at a charge of 0. Methods can differ by half an eV or more on such a carrier, even on one structure.", "At a charge of −1 the extra electrons spread widely from each of the search's usual starting structures that settled in PBEsol, whose conduction band lies too low. So four distorted starting structures were relaxed again at a k-point where that band lies 0.75 eV higher. The lowest structure that kept those electrons localised was relaxed in r²SCAN at the usual k-point, and kept them there too.", "These further numbers aren't settled. A state at a charge of 0 isn't counted, since a carrier is bound less than in r²SCAN with its self-interaction taken out. If it is counted, then by HSE06's own states, at +1, 0 and −1, (+1/0) lies 0.54 eV inside the conduction band.", "No starting structure put a second electron into the first one's distortion, so a state with two may lie lower than any here, which would deepen its level or add one.", "HSE06 often makes so wide a gap too narrow, by a few tenths of an eV or, in the widest, by over 2 eV, so levels may lie further from one edge or both than is given, and one just inside the true gap may be missed."], "on_the_method": {"known_error": "Twenty donors' levels were 0.13 eV from measured ones on average, but the eight deeper than 0.1 eV were 0.3 off and the worst 1.2."}}, "run_times": {"this_property": ["Our DFT code, r²SCAN single point (12 atoms, 4×4×4 k-mesh): 8 s on 4 vCPUs (Intel Xeon).", "Our DFT code, HSE06 single point with band energies (12 atoms, 4×4×4 k-mesh, bands at 2 k-points): 63 s on 16 vCPUs (Intel Xeon).", "Our DFT code, r²SCAN single point with band energies (12 atoms, 135 k-points, bands at 4 k-points): 12 s on 4 vCPUs (Intel Xeon).", "Our DFT code, r²SCAN DFPT Γ-point phonons, permittivity and Born charges with their ground state (12 atoms, 96 k-points, further k-points of its own for the field's response): 64 s on 16 vCPUs (Intel Xeon).", "pydefect, finite-size charge corrections, 18 runs: 2 to 4 s each on 4 vCPUs (AMD EPYC), summing to 46 s.", "Its runs, timed or not, include those on the perfect crystal, and the semilocal search for the defect's structures."]}}